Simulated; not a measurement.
{"formula": "Ca2Pt4Si3As", "space_group": "P-4m2", "property": "plasma frequency and Fermi velocity", "method": {"name": "r²SCAN", "program": "The DFT code and BoltzTraP2 26.3.1", "known_error": "In our tests on 28 metals, its plasma frequencies missed the measured ones by 13% in the median and were mostly too high, most of all in the magnets Fe and FeSn, at 1.7 and 2.6 times the measured."}, "notes": ["BoltzTraP2 interpolated the bands from 288 irreducible k-points. The sums over the Fermi surface are at 300 K, without spin–orbit coupling. The plasma frequency is Drude's, unscreened. All electrons are taken to have one mean free path λ, which isn't calculated. Correlations that make electrons heavier are left out."], "structure": {"cell": {"a": 4.294, "c": 9.727}, "sites": [["Ca", "2g", 0, 0.5, 0.2532], ["Pt", "1a", 0, 0, 0], ["Pt", "1b", 0.5, 0.5, 0], ["Pt", "2g", 0, 0.5, 0.6306], ["Si", "1c", 0.5, 0.5, 0.5], ["Si", "2g", 0, 0.5, 0.876], ["As", "1d", 0, 0, 0.5]], "relaxed_in": "r²SCAN", "starting_structure": "a calculated one from the Alexandria database"}, "values": {"plasma_frequency_eV": 4.62, "rms_fermi_velocity_1e5_m_per_s": 5.89, "resistivity_times_mean_free_path_1e-16_ohm_m2": 14.4, "lowest_plasma_frequency_eV": 2.32, "highest_plasma_frequency_eV": 5.42, "resistivity_times_mean_free_path_along_best_axis_1e-16_ohm_m2": 10.4, "resistivity_times_mean_free_path_along_worst_axis_1e-16_ohm_m2": 62.7}, "ground_state": {"method": "r²SCAN", "program": "dft", "energy_above_hull_meV_per_atom": 62, "magnetic_order": "none"}, "notes_on_the_results": {"notes": ["The plasma frequency is 5.42 eV in the ab plane and 2.32 along c, with a root mean square of 4.62. On their own k-mesh, these sums have 0.42 states per eV and atom at the Fermi level.", "The resistivity times λ is 10.4 × 10⁻¹⁶ Ω m² in the ab plane and 62.7 along c, with a harmonic mean of 14.4."]}, "run_times": {"this_property": ["r²SCAN single point with band energies (10 atoms, 256 k-points, bands at 50 k-points): 28 s on 4 vCPUs (AMD EPYC).", "r²SCAN single point with band energies, 4 runs (10 atoms, 256 k-points): from 10 s (bands at 126 k-points) to 31 s (bands at 320 k-points) on 16 vCPUs (AMD EPYC), summing to 86 s.", "BoltzTraP2, band interpolation and Boltzmann transport, 3 runs (10 atoms, 6 bands): from 5 s (50 irreducible k-points) to 5 s (288 irreducible k-points) on 4 vCPUs (AMD EPYC), summing to 15 s.", "Together these used 26 vCPU-minutes."]}}